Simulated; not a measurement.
{"formula": "CsLa2CuS4", "space_group": "Cmcm", "property": "electric field gradients and quadrupole couplings", "method": {"name": "r²SCAN+rVV10", "program": "dft", "known_error": "In our tests on 74 crystals, 83 quadrupole couplings of various elements lay typically 10% from the measured ones, and within 25% four times in five, though small ones can be far off."}, "notes": ["The gradients are for atoms at rest. Vzz is the tensor's principal value of largest size. A coupling is the size of eQVzz/h, for the isotope's tabulated quadrupole moment Q (Stone, IAEA, INDC(NDS)-0833, 2021). A site's number counts its element's sites in the structure's order.", "The remaining notes are on the crystal's structure and ground state.", "r²SCAN+rVV10 puts Cu's and Ag's filled d levels too high, so such a compound's gap is typically 0.6 to 1.1 eV too narrow, and can close."], "caution": "Some of these results are doubtful; see the notes after them.", "structure": {"cell": {"a": 4.165, "b": 14.574, "c": 14.174}, "sites": [["Cs", "4c", 0, 0.1023, 0.25], ["La", "8f", 0, 0.3655, 0.0592], ["Cu", "4c", 0, 0.8306, 0.25], ["S", "4a", 0, 0, 0], ["S", "4c", 0, 0.415, 0.25], ["S", "8f", 0, 0.2575, 0.6124]], "relaxed_in": "r²SCAN+rVV10", "starting_structure": "a calculated one, made by putting other elements into a structure from the Materials Project or the Crystallography Open Database and relaxing it with the learned potential PET-OMat"}, "values": {"sites": {"Cs": {"Vzz_1e21_V_per_m2": -4.95, "asymmetry": 0.63, "isotope": "133Cs", "quadrupole_coupling_size_MHz": 0.411, "highest_NQR_line_MHz": 0.084}, "La": {"Vzz_1e21_V_per_m2": 1.71, "asymmetry": 0.07, "isotope": "139La", "quadrupole_coupling_size_MHz": 8.52, "highest_NQR_line_MHz": 1.83}, "Cu": {"Vzz_1e21_V_per_m2": -2.03, "asymmetry": 0.01, "Vzz_axis": "along a", "isotope": "63Cu", "quadrupole_coupling_size_MHz": 10.8, "highest_NQR_line_MHz": 5.4}, "S1": {"Vzz_1e21_V_per_m2": 0.65, "asymmetry": 0.87, "isotope": "33S", "quadrupole_coupling_size_MHz": 1.08, "highest_NQR_line_MHz": 0.605}, "S2": {"Vzz_1e21_V_per_m2": 6.56, "asymmetry": 0.52, "isotope": "33S", "quadrupole_coupling_size_MHz": 11.0, "highest_NQR_line_MHz": 5.74}, "S3": {"Vzz_1e21_V_per_m2": 3.59, "asymmetry": 0.42, "isotope": "33S", "quadrupole_coupling_size_MHz": 6.02, "highest_NQR_line_MHz": 3.1}}}, "ground_state": {"method": "r²SCAN+rVV10", "program": "dft", "energy_above_hull_meV_per_atom": 0, "magnetic_order": "none"}, "notes_on_the_results": {"notes": ["By Löwdin's projections, Cu's d orbitals hold 9.76 electrons, and dxy + dx²−y² − (dxz + dyz)/2 − dz² is −0.03, with z along the axis of Vzz. These counts move charge from anions to cations, so they compare only between sites with like neighbours, and to about 0.03 electron. A positive imbalance makes Vzz more positive, but uneven p orbitals, which aren't counted, often outweigh it.", "Where the asymmetry is near 1, Vzz's sign and axis say little."]}, "run_times": {"this_property": ["r²SCAN+rVV10 single point with electric field gradients (16 atoms, 96 k-points): 11 s on 16 vCPUs (AMD EPYC).", "r²SCAN+rVV10 single point (16 atoms, 96 k-points): 18 s on 16 vCPUs (AMD EPYC).", "Together these used 7.7 vCPU-minutes."]}}